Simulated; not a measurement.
{"formula": "Ca2PdPt3Ga4", "space_group": "P-4m2", "property": "optical response and colour of a metal", "method": {"name": "r²SCAN", "program": "dft", "known_error": "In our tests on 21 metals, its reflectance near 633 nm missed the measured one by 4 percentage points in the median, but by 19 to 28 in copper, TiN and AuAl₂, and in an earlier test by 38 in VN."}, "notes": ["The spectrum is that of independent particles, without local fields or spin–orbit coupling. The free electrons' damping isn't calculated, but taken as 0.1 eV. The transitions between bands are smeared by 0.1 eV, and their lifetimes, which would smooth peaks and dips, are left out.", "A reflectance is a flat surface's at normal incidence, and the colour is that of its mirror reflection in daylight. They and ε are means over polarisations. The film is free-standing and has that mean ε, and the sunlight is AM1.5G. The sphere is far smaller than the wavelength, and a value for a range is a mean over photon energy.", "The lowest plasmon is taken as the first energy at which ε₁ rises through zero with an ε₂ under 2, or under 5 if that zero is sharp. The strongest peak of energy loss can lie far higher. Over 8 eV ε₁ often grazes zero, so the plasmon can be many eV wide, and another zero could have counted. Its energy hasn't been tested against measurement."], "structure": {"cell": {"a": 4.188, "c": 10.636}, "sites": [["Ca", "2g", 0, 0.5, 0.2515], ["Pd", "1a", 0, 0, 0], ["Pt", "1b", 0.5, 0.5, 0], ["Pt", "2g", 0, 0.5, 0.6358], ["Ga", "1c", 0.5, 0.5, 0.5], ["Ga", "1d", 0, 0, 0.5], ["Ga", "2g", 0, 0.5, 0.8689]], "relaxed_in": "r²SCAN", "starting_structure": "a calculated one from the Alexandria database"}, "values": {"unscreened_plasma_energy_of_free_electrons_eV": 4.18, "least_unscreened_plasma_energy_over_polarisations_eV": 3.53, "polarisation_of_plasmon_and_onset": "across c", "lowest_plasmon_eV": 13.77, "interband_onset_eV": null, "reflectance_percent": {"450 nm": 57, "550 nm": 67, "633 nm": 70, "650 nm": 70}, "permittivity_at_633_nm": {"ε1": -13, "ε2": 14}, "interband_ε2": {"0.5 eV": 109, "0.75 eV": 69, "1 eV": 41, "1.25 eV": 31, "1.5 eV": 26, "2 eV": 13, "3 eV": 6.4, "5 eV": 5.8}, "plasmonic_quality_−ε1/ε2_at_633_nm": 0.95, "colour_CIELAB": {"L*": 85, "a*": -2, "b*": 9, "C*": 9}, "sunlight_absorbed_by_an_opaque_piece_percent": 31, "daylight_through_a_10_nm_film_percent": 33, "width_of_hyperbolic_range_eV": 0.0, "absorption_of_a_small_sphere_in_water_um2_per_um3": {"400 to 700 nm": 28, "700 to 1350 nm": 4.2}, "mean_interband_ε2_from_800_to_2500_nm": 51}, "ground_state": {"method": "r²SCAN", "program": "dft", "energy_above_hull_meV_per_atom": 0, "magnetic_order": "none"}, "notes_on_the_results": {"notes": ["The free electrons' plasma energy is 4.18 eV (4.5 across c and 3.5 along c). The plasmon is given for light polarised across c, where the crystal conducts best. That polarisation's ε₁ first rises through zero at 4.77 eV, but with an ε₂ of 4.6 that is too damped to count as a plasmon. With such a loss a zero counts only if its width is under a fifth of its energy, and this one's width is more than that energy. The lowest zero that is sharp, or has little loss, is the plasmon at 13.77 eV.", "For light polarised across c, the ε₂ of the transitions between bands is already over 1 at 0.3 eV, the lowest energy that is looked at, so no onset is given. A clear window, in which it stays under 1 just above the plasmon, is looked for only where the plasmon lies under 5 eV.", "At 633 nm, by axis, ε is −9.4 + 14i across c and −21 + 14i along c. Depending on the polarisation, it reflects 65% across c and 80% along c, a contrast of 16 points by the unrounded values.", "Between 0.5 and 5 eV, a small sphere of it in water absorbs with its most prominent peak at 3.01 eV, where its cross-section for each volume is 55 μm² per μm³ and ε is −2.6 + 3.6i for the polarisation that absorbs most. The sphere's plasmon needs ε₁ near −3.5 and a small ε₂.", "From 4.95 eV to 6.46 eV, ε₁ is negative for one polarisation and positive for another, and that is the widest of several such stretches. But to count as hyperbolic it has to be larger in size than ε₂ in both, and no such range is 0.05 eV wide. Within that stretch it comes nearest at 5.20 eV, where ε is 0.68 + 4.8i across c and −1.2 + 7.7i along c."]}, "run_times": {"this_property": ["r²SCAN single point with independent-particle optics (10 atoms, 324 k-points, 162-point k-mesh for the optics, 162 bands, k·p interpolation between the k-points): 2.6 min on 4 vCPUs (AMD EPYC)."]}}